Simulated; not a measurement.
{"material": "amorphous GeSe", "nominal_atomic_percent": {"Ge": 50.0, "Se": 50.0}, "how_its_cells_were_made": "A learned potential (a NEP) cooled 6 melts of about 100 atoms (starting temperature 1200 K) at 0.7 K/ps, under 0.3 GPa, and another, PET-MAD, annealed them. VASP, in r²SCAN+rVV10 without spin, then relaxed each glass's atoms and volume at 0 K. The melts were cooled under a load, which was chosen to bring six trial glasses near their measured densities. So fast a quench leaves more disorder than a real glass has, and the composition may really crystallise or unmix.", "cell": "Number 2 of 6. One cell's values scatter about the glass's.", "atoms_in_the_cell": {"Ge": 50, "Se": 50}, "structure": {"method": "A learned potential's quench, last relaxed in r²SCAN+rVV10 by our DFT code.", "cubic_cell_side_angstrom": 13.807, "positions_angstrom": {"Ge": [[12.64, 3.24, 12.18], [4.35, 2.6, 8.9], [0.91, 13.8, 8.75], [6.8, 11.93, 12.37], [2.88, 6.33, 4.93], [11.6, 12.37, 6.47], [11.16, 7.27, 11.59], [2.77, 11.16, 12.74], [8.08, 9.05, 10.44], [11.35, 3.09, 5.09], [7.3, 4.73, 7.49], [9.53, 3.21, 9.59], [5.66, 1.2, 10.36], [11.58, 10.0, 5.5], [0.74, 0.5, 4.39], [11.37, 11.72, 10.11], [3.96, 4.75, 3.33], [5.08, 11.9, 8.91], [5.81, 12.88, 2.02], [3.22, 13.09, 7.66], [5.0, 7.47, 5.41], [12.5, 7.92, 1.47], [4.85, 10.88, 11.17], [11.52, 1.29, 7.12], [0.02, 4.47, 5.64], [4.6, 5.09, 13.41], [13.56, 8.41, 5.48], [8.73, 6.72, 11.14], [10.2, 0.8, 12.87], [6.18, 10.37, 7.34], [8.9, 6.22, 1.63], [13.17, 10.73, 12.49], [13.34, 7.41, 8.48], [13.02, 5.66, 11.78], [13.02, 1.77, 10.17], [1.97, 9.9, 2.35], [11.34, 13.58, 3.4], [2.1, 7.82, 12.76], [8.48, 9.96, 8.08], [9.22, 1.05, 5.44], [2.5, 1.78, 12.2], [0.17, 0.49, 0.67], [3.32, 0.77, 3.84], [4.31, 2.46, 0.24], [5.3, 11.04, 5.16], [6.81, 5.75, 5.2], [7.72, 0.42, 13.01], [7.01, 5.94, 12.98], [1.16, 7.54, 3.56], [8.54, 9.1, 4.37]], "Se": [[6.94, 13.4, 9.25], [9.35, 2.64, 3.7], [1.31, 9.5, 11.26], [5.97, 3.77, 4.21], [5.19, 8.23, 7.65], [10.88, 0.44, 10.54], [5.17, 9.14, 3.71], [10.65, 9.87, 3.28], [7.79, 7.9, 0.41], [1.12, 8.8, 7.45], [4.38, 6.35, 1.63], [8.89, 10.84, 11.81], [11.62, 8.61, 9.62], [3.46, 13.1, 1.81], [11.56, 13.33, 0.57], [2.26, 2.95, 10.01], [0.74, 0.05, 12.11], [7.11, 0.97, 1.44], [12.37, 6.47, 6.45], [8.91, 6.48, 4.08], [5.8, 8.68, 10.97], [2.2, 4.96, 6.69], [9.65, 12.03, 8.19], [0.63, 5.87, 9.86], [5.23, 4.83, 8.72], [0.28, 1.35, 6.71], [3.37, 6.2, 11.64], [11.42, 9.0, 13.25], [3.46, 9.13, 0.4], [0.12, 10.85, 1.02], [4.21, 1.41, 6.86], [12.75, 1.85, 3.35], [8.08, 2.47, 7.49], [13.25, 11.8, 8.29], [4.1, 13.79, 11.6], [2.83, 2.91, 2.29], [11.14, 5.82, 1.11], [9.73, 8.54, 6.6], [6.67, 12.74, 4.25], [6.5, 11.0, 0.81], [11.79, 3.46, 8.58], [0.42, 6.47, 13.79], [3.08, 11.82, 5.56], [0.19, 2.99, 0.26], [7.07, 2.41, 11.8], [9.1, 5.74, 8.87], [10.39, 3.16, 13.0], [7.74, 4.34, 0.86], [13.44, 12.21, 4.09], [0.08, 5.41, 3.37]]}}, "density": {"method": "The volume that VASP's r²SCAN+rVV10 gave after the learned potential's quench.", "known_error": "It was about 4% under the measured density in 32 chalcogenide glasses and films.", "g_per_cm3": 4.78}, "thermal_conductivity": {"method": "Calculated by the harmonic theory of Allen and Feldman, in r²SCAN+rVV10 without spin, by our plane-wave PAW DFT code. That relaxed the cell's atoms again at its volume, to 0.003 eV/Å, and found its force constants by perturbation theory, at 300 eV and Γ. They were interpolated to 4×4×4 wavevectors. The long-ranged forces of the Born charges are left out in this cell, where the filled and empty levels at that k-point, which may be a defect's, lie within 0.5 eV, and the levels there are smeared by 0.05 eV. A mode's diffusivity sums its couplings to the others by the heat flux, and we gave that sum's delta function a Gaussian's standard deviation of 0.42 meV, which is four spacings of the lower half of the modes. The modes have Bose–Einstein statistics, and the structure is frozen at every temperature. Anharmonicity, the long free paths of sound waves, any electrons' heat and a film's interfaces are left out.", "known_error": "It usually reads low, and it failed its check on changes. For about 35 chalcogenide glasses and films at room temperature, it gave a median of about 0.75 of the measured value, and 0.6 to 1.15 for eight in ten. Most bulk selenides read about 0.7, as did Ge₂Sb₂Te₅, the best-measured film, while one laboratory's films and two Te-rich glasses mostly read high. It followed the changes among bulk Ge–Ga–Se glasses, but among like tellurides it did worse than assuming none. Other temperatures are unchecked, and many such glasses soften or crystallise below 600 K.", "at_300_k_w_per_m_k": 0.205, "along_x_y_and_z_at_300_k_w_per_m_k": [0.222, 0.185, 0.209], "by_temperature_w_per_m_k": {"100 K": 0.183, "150 K": 0.196, "200 K": 0.201, "250 K": 0.204, "300 K": 0.205, "400 K": 0.207, "500 K": 0.208, "600 K": 0.208}}, "run_times": ["r²SCAN+rVV10 relaxation, perturbation theory and Allen–Feldman sums in our DFT code (100 atoms): 958 s on 16 vCPUs (AMD EPYC)."]}